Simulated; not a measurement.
{"step": "Ti(N(CH3)2)2(NH)* → Ti(N(CH3)2)(NH)* + N(CH3)2*", "face": "TiN(100)", "about": "Part of a network of reactions for the thermal atomic layer deposition of TiN on itself. The slab was cut from the crystal at rev-vdW-DF2's lattice (a = 4.230 Å), and is 6.4 Å thick, with its lowest 50% of atoms held and N and Ti outermost. In rev-vdW-DF2 it had the lowest surface energy of 6 endings with the film's own formula, of 6 low-index faces that aren't polar, each in its smallest cell. In rev-vdW-DF2's tests of this slab with Cl, CO and an adatom, a finer k-mesh than the energies' moved an energy of adsorption by up to 0.03 eV (1.4%), a wider cell (where the site was the same) by 0.010 eV (0.5%), and more held layers by 0.12 eV (6.2%), where the percentages are of those energies' mean size. Its low work function can bring the program's warning of density in the vacuum, but 7.5 Å more vacuum moved the energies of NH₃, NH₂ and Br by under 0.001 eV (0.1% of their binding). Vibrations are taken on a rigid slab, so by the reduced mass the stretch of a bond to one of its N, other than H's, can be a quarter or more too low.", "method": "Plane-wave PAW DFT in our DFT code. rev-vdW-DF2 made the structures and vibrations, from starts that learned potentials proposed, and r²SCAN+rVV10, optB88-vdW and RPBE are single points on those structures. optB88-vdW is close kin to rev-vdW-DF2, so their agreement shows little, and RPBE has no dispersion, so it binds large fragments too weakly. A star marks what is adsorbed. Each fragment is alone in its cell on a clean face, where a film that grows is crowded and rough. Energies are electronic, with no zero-point energy unless they say so. The slab is Ti48N48, with its lowest 48 atoms held, in a cell of 1.07 nm² by 25 Å, with a dipole correction. Its k-mesh is 2×2 shifted for structures and 3×3 for energies, which are extrapolated from a Gaussian smearing of 0.2 eV. Each energy had a search for lower electronic states. rev-vdW-DF2's also tested for a magnet, and the other methods have spin only where it found one. Wavenumbers are with the slab held still, so by the reduced mass the stretch of a bond to one of its atoms is too low, by up to about half where that atom is much the lighter. Reactants and products are each at their lowest found, and apart, from runs that aren't among those timed here. Atoms count as bonded within 1.22 times the sum of their covalent radii plus 0.1 Å, and hollows of different stacking aren't told apart.", "search": "The learned potential PET-MAD began 18 scans and 40 guesses with the bonds half made, and refined the lowest, which it also tried at 24 other places. Another learned potential climbed from 32 copies of the lowest tops. DFT tried 2 of the lowest paths, and a lower one may exist. Moves between sites and conformers are taken to be faster than the step. One calculator jumped between all these structures, which is the likely cause of any warning on its trajectory's energy.", "known_errors": ["Against 15 barriers of small molecules on Ru, Rh, Ir and NiAl, derived from measurements (three are those of functionals that match molecular beams, one of them RPBE), the mean absolute error was 0.41 eV (46% of the mean size) in rev-vdW-DF2, 0.50 (55%) in r²SCAN+rVV10, 0.35 (39%) in optB88-vdW and 0.16 (18%) in RPBE. On average rev-vdW-DF2 put the 7 from the gas 0.56 eV (77%) too low, the 5 splittings on the surface 0.29 eV (31%) too low and the 3 recombinations 0.28 eV (22%) too high. In rev-vdW-DF2, 29 differences between them of over 0.2 eV (0.87 on average) were 58% off, and 86% had the right sign. So rev-vdW-DF2 missed our pass mark (0.2 eV and 25%, with differences under 50% off and 85% right in sign). RPBE met it. Trends between faces are barely tested. No measured case had a halogen, a precursor or a large ligand, or was on Mo or a silicide.", "In all 26 whole reactions that were checked against tabulated enthalpies (of metal halides, carbonyls and RuO₄), all four methods put the way from the gaseous precursor to the film too far uphill, by a mean 1.6 to 1.9 eV a molecule (47% to 57% of the mean size). Their spread doesn't show this error, and how it's shared among the steps is unknown.", "A random 162 steps were searched again on PET-MAD alone, about three times as hard and from another seed. In rev-vdW-DF2 its top was over 0.1 eV lower (about 14% of a typical barrier) in 24, and that much higher in 11. Only 10 of the lower ones were converged saddles that lead to the products, and those were at most 0.5 eV lower.", "As a test of the program alone, VASP made r²SCAN+rVV10 single points on the same structures for 1099 steps of smaller fragments without spin. Its barriers differed from our DFT code's by a mean 0.004 eV (0.6% of their mean size), and by at most 0.03."], "outcome": "The top is a saddle that was converged on DFT's forces, with a negative curvature along its mode. DFT relaxations from its two sides gave the structures before and after it. Those could stop at 0.05 eV/Å, so either may be a shelf and no true minimum.", "top_above_the_reactants_eV": {"rev-vdW-DF2": 1.84, "r²SCAN+rVV10": 1.88, "optB88-vdW": 1.81, "RPBE": 1.83, "range": "0.07 eV, 4% of their mean size (0.07 eV without RPBE)"}, "reaction_energy_eV": {"rev-vdW-DF2": 1.29, "r²SCAN+rVV10": 1.23, "optB88-vdW": 1.25, "RPBE": 1.06, "range": "0.23 eV, 19% of their mean size (0.06 eV without RPBE)", "signs": "agree"}, "rates": {"about": "By transition-state theory, at kT/h over the highest in free energy of the top and the two sides, with no tunnelling, diffusion or count of equivalent paths. Where two fragments meet, a constant is per site, and is to be multiplied by both coverages. The adsorbate's atoms vibrate harmonically on a rigid slab, with imaginary modes and those under 50 cm⁻¹ raised to that, which understates the entropy of what is loosely bound.", "°C": [200, 300, 400], "forward": {"rev-vdW-DF2_zero_point_change_to_the_top_eV": -0.03, "rev-vdW-DF2_prefactor_over_the_top_at_300_°C_per_s": "5.1e+12", "log10_rate_constant_per_s": {"rev-vdW-DF2": [-6.6, -3.2, -0.8], "r²SCAN+rVV10": [-7.1, -3.6, -1.2], "optB88-vdW": [-6.3, -3.0, -0.6], "RPBE": [-6.6, -3.2, -0.8], "range": [0.8, 0.6, 0.6], "range_without_RPBE": [0.8, 0.6, 0.6]}}, "backward": {"rev-vdW-DF2_zero_point_change_to_the_top_eV": 0.0, "rev-vdW-DF2_prefactor_over_the_top_at_300_°C_per_s": "6.8e+11", "log10_rate_constant_per_s": {"rev-vdW-DF2": [6.0, 7.0, 7.7], "r²SCAN+rVV10": [4.9, 6.1, 7.0], "optB88-vdW": [5.8, 6.9, 7.6], "RPBE": [3.6, 5.0, 6.0], "range": [2.4, 2.0, 1.7], "range_without_RPBE": [1.1, 0.9, 0.7]}}}, "in_rev-vdW-DF2": {"apart": {"Ti(N(CH3)2)2(NH)*": "Ti to 1 N and 4 Ti; N to 1 Ti (×3)", "Ti(N(CH3)2)(NH)*": "Ti to 1 N and 4 Ti; N to 1 Ti (×2)", "N(CH3)2*": "N to 1 Ti"}, "along_the_path": {"before": {"eV_against_the_top_on_the_structures_mesh": -1.71, "parting_Ti1–N6_Å": 2.04, "bonded": "Ti to 1 N and 4 Ti; N to 1 Ti (×3)"}, "top": {"eV_against_the_top_on_the_structures_mesh": 0.0, "parting_Ti1–N6_Å": 2.98, "bonded": "Ti to 1 N and 4 Ti; N to 2 Ti; N to 1 Ti (×2)"}, "after": {"eV_against_the_top_on_the_structures_mesh": -0.57, "parting_Ti1–N6_Å": 4.69, "bonded": "Ti to 1 N and 4 Ti; N to 1 Ti (×3)"}}, "at_the_top": {"bonds_to_the_slab_Å": {"Ti1–N(s)": [1.94], "Ti1–Ti(s)": [2.65, 2.85, 2.98, 3.38], "N6–Ti(s)": [2.39, 2.53], "N15–Ti(s)": [2.34], "N20–Ti(s)": [2.09]}, "own_bonds_Å": {"C2–N6": 1.46, "N6–C7": 1.47, "Ti1–N15": 2.07, "C11–N15": 1.46, "N15–C16": 1.47, "Ti1–N20": 1.84}, "bader_charge_e": -0.65, "bader_charges_e": {"Ti1": 1.58, "C2": 0.32, "N6": -1.1, "C7": 0.32, "C11": 0.33, "N15": -1.18, "C16": 0.29, "N20": -1.33}, "work_function_eV": {"clean": 3.17, "with_it": 3.0}, "d_band_centre_of_the_bonded_atoms_when_clean_eV": 0.79, "largest_move_of_a_slab_atom_Å": 0.23, "wavenumbers_cm-1": "148i 28 85 91 117 133 152 176 187 194 204 216 235 253 264 269 300 308 341 366 386 413 462 497 570 715 881 895 1009 1033 1058 1071 1103 1107 1111 1117 1166 1205 1366 1379 1382 1398 1403 1404 1422 1424 1433 1442 1445 1457 2819 2825 2826 2838 2842 2854 2881 2888 2931 2958 2979 3005 3425", "structure_Å": "Ti1 0.00 0.00 1.90; C2 -3.62 -0.48 2.82; H3 -3.77 -1.42 2.27; H4 -4.62 -0.12 3.15; H5 -3.06 -0.72 3.75; N6 -2.94 0.51 1.99; C7 -2.79 1.72 2.82; H8 -3.78 2.13 3.09; H9 -2.25 1.52 3.77; H10 -2.21 2.48 2.29; C11 2.08 -2.17 2.97; H12 2.33 -3.25 2.85; H13 2.89 -1.58 2.54; H14 2.02 -1.98 4.06; N15 0.81 -1.85 2.31; C16 -0.29 -2.57 2.97; H17 -0.26 -3.66 2.75; H18 -0.25 -2.46 4.07; H19 -1.26 -2.21 2.60; N20 0.27 1.81 2.11; H21 0.72 2.51 2.70; Ti(s) 2.65 0.47 -0.14; Ti(s) -1.74 -0.34 -0.06; Ti(s) 0.90 -2.11 -0.01; Ti(s) 0.08 2.17 0.06; N(s) 0.46 0.02 0.01; Ti(s) -4.05 1.22 0.00"}}, "run_times": ["a search for a fragment's poses with the learned potential PET-MAD (117 atoms): 815 s on 16 vCPUs (AMD EPYC).", "a search for a step's saddles with the learned potential PET-MAD (117 atoms): 2,904 s on 16 vCPUs (AMD EPYC).", "rev-vdW-DF2 search for a saddle and its ends in our DFT code, with the learned potential PET-MAD choosing the steps (117 atoms): 4,540 s on 16 vCPUs (Intel Xeon).", "rev-vdW-DF2 relaxation of a slab in our DFT code (96 atoms): 72 s on 16 vCPUs (Intel Xeon).", "rev-vdW-DF2 single point on a slab in our DFT code, with a search for lower electronic states, 3 runs (96 to 117 atoms): 53 to 1,045 s each on 16 vCPUs (AMD EPYC, Intel Xeon).", "r²SCAN+rVV10 single point on a slab in our DFT code, with a search for lower electronic states, 2 runs (96 to 117 atoms): 141 to 250 s each on 16 vCPUs (AMD EPYC).", "optB88-vdW single point on a slab in our DFT code, with a search for lower electronic states, 2 runs (96 to 117 atoms): 53 to 85 s each on 16 vCPUs (AMD EPYC).", "RPBE single point on a slab in our DFT code, with a search for lower electronic states, 2 runs (96 to 117 atoms): 125 to 163 s each on 16 vCPUs (Intel Xeon).", "searches for saddles and their ends with a learned potential, and not DFT (117 atoms): 12 s on one shared H100.", "rev-vdW-DF2 force constants of an adsorbate by finite differences in our DFT code, 4 runs (117 atoms): 540 to 1,548 s each on 16 vCPUs (AMD EPYC, Intel Xeon)."]}